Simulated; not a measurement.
{"formula": "BaCrIO6", "space_group": "P312", "property": "effective masses", "method": {"name": "r²SCAN without spin–orbit coupling or phonons, as the bare bands' conductivity masses, averaged over each edge's carriers at 300 K", "program": "The DFT code and BoltzTraP2 26.3.1", "known_error": "We have no test on magnets or on bands as narrow as its holes', whose masses depend strongly on the functional, and whose real carriers often hop as small polarons."}, "notes": ["A carrier's mass is the harmonic mean over directions.", "The distance to the next band is the least at one k-point, among the states within 0.1 eV of the edge.", "The masses are averaged over magnetic domains.", "The moments are held in their order, which a real crystal may have lost at 300 K. Another order, even of nearly the same energy, can halve or double a heavy mass.", "Values are capped at 50 mₑ. A heavier mass is only rough, and the interpolation's noise can make it far too light.", "The remaining notes are on the crystal's structure and ground state.", "r²SCAN can choose the wrong magnetic order, or give one to a crystal that really has none."], "caution": "Some of these results are doubtful; see the notes after them.", "structure": {"cell": {"a": 5.171, "c": 5.796}, "sites": [["Ba", "1a", 0, 0, 0], ["Cr", "1d", "1/3", "2/3", 0.5], ["I", "1f", "2/3", "1/3", 0.5], ["O", "6l", 0.3876, 0.0131, 0.6855]], "relaxed_in": "r²SCAN", "starting_structure": "a calculated one from the Alexandria database"}, "values": {"electron_mass_mₑ": 1.1, "electron_masses_by_direction_mₑ": {"in the ab plane": 1.1, "along c": 1.2}, "electron_density_of_states_mass_mₑ": 1.0, "effective_density_of_conduction_states_at_300_K_per_cm3": 2.7e+19, "distance_to_the_next_conduction_band_of_its_spin_eV": 0.61, "hole_mass_mₑ": 15, "hole_masses_by_direction_mₑ": {"in the ab plane": 10, "along c": "over 50"}, "hole_density_of_states_mass_mₑ": 15, "effective_density_of_valence_states_at_300_K_per_cm3": 1.5e+21, "distance_to_the_next_valence_band_of_its_spin_eV": 0.01}, "ground_state": {"method": "r²SCAN", "program": "dft", "energy_above_hull_meV_per_atom": 85, "magnetic_order": "antiferromagnetic"}, "notes_on_the_results": {"notes": ["Holes: 10.3 mₑ in the ab plane and 140 along c, with a harmonic mean of 14.8. Their density-of-states mass, with all bands and valleys, is 15.4 mₑ. At the edge's own wavevector, the next band of its spin lies 0.13 eV lower. Among the states within 0.1 eV of the edge, that vertical distance falls to about 0.01 eV.", "The gap of these bands, 1.88 eV, is well under HSE06's, 3.55, but HSE06 can overstate the gaps of such compounds, so either may be the nearer.", "The magnetic cell is twice as large as the crystal's primitive cell. That folds the bands, so the next band can be the same one, brought from another wavevector.", "The remaining notes are on the crystal's structure and ground state.", "A non-collinear magnetic order, of which none was calculated, is likely to be lower.", "Without a U, the gap in r²SCAN of a compound with moments on an open d shell can be several times too narrow."]}, "run_times": {"this_property": ["r²SCAN single point with band energies, 6 runs (18 atoms, 256 k-points, spin-polarised): from 20 s (bands at 1 k-point) to 1.7 min (bands at 320 k-points) on 16 vCPUs, summing to 6.2 min.", "BoltzTraP2, band interpolation and Boltzmann transport (18 atoms, 8 bands, 353 irreducible k-points): 5 s on 4 vCPUs (AMD EPYC).", "Together these used 1.7 vCPU-hours."]}}